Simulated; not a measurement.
{"formula": "C7H7ClN2", "space_group": "Cc", "property": "orbital make-up of the electronic states", "method": {"name": "r²SCAN+rVV10, with Löwdin's projections of the states", "program": "our DFT code", "known_error": "In our tests on 61 crystals, our DFT code and VASP agreed within 0.05 eV on a centre and 1 point on a share nine times in ten, but another choice of orbitals often changes a share by 10 to 60% of itself, and typically moves a centre by 0.1 eV, or by 0.3 for an early metal's d and 0.7 for a metal's p."}, "notes": ["Our DFT code projects the states on free atoms' orbitals, made orthogonal by Löwdin's method, and our own script averages over energy, so counts and shares are approximate.", "A shell's centre is the mean energy of the middle 80% of its filled states, over all its element's atoms, and its marks are the means around their 10% and 90% points. Its count includes its share of the bonds, so a formally empty shell has one too.", "What a shell has below the lowest energy that is counted, as in the 2s bands of N, O and F, is left out, so its count can be short.", "Energies are from the valence-band top, and states are counted down to −12 eV. A shell may have gaps between its marks, so its centre is a mean and needn't be a level. Weight in a distant band can pull a mark far out, and the centre too.", "The shares of the highest filled and the lowest empty state are means over any states that are degenerate with them. Those within 0.3 eV can differ, since a flatter band nearby can outweigh that state.", "The rest of the states lies in shells that aren't named, such as most elements' outer s, or in no orbital, as between the atoms.", "The remaining notes are on the crystal's structure and ground state.", "In a crystal of molecules, the gap in r²SCAN+rVV10 was typically 35 to 45% narrower than by G₀W₀ in our tests."], "values": {"filled_shells": {"C 2p": {"electrons_per_atom": 2.8, "centre_eV": -4.36, "lower_mark_eV": -9.4, "upper_mark_eV": -0.6}, "H 1s": {"electrons_per_atom": 0.6, "centre_eV": -5.82, "lower_mark_eV": -9.1, "upper_mark_eV": -2.7}, "N 2p": {"electrons_per_atom": 3.7, "centre_eV": -5.03, "lower_mark_eV": -8.3, "upper_mark_eV": -1.6}, "Cl 3p": {"electrons_per_atom": 5.7, "centre_eV": -0.48, "lower_mark_eV": -1.2, "upper_mark_eV": -0.2}}, "shares_within_0.3_eV_of_the_valence_band_top_percent": {"Cl 3p": 59, "C 2p": 33, "N 2p": 7, "the rest": 1}, "shares_within_0.3_eV_of_the_conduction_band_bottom_percent": {"C 2p": 79, "N 2p": 15, "H 1s": 1, "Cl 3p": 1, "the rest": 4}, "shares_of_the_highest_filled_state_percent": {"C 2p": 47, "Cl 3p": 45, "N 2p": 7, "the rest": 1}, "shares_of_the_lowest_empty_state_percent": {"C 2p": 77, "N 2p": 16, "H 1s": 2, "Cl 3p": 1, "the rest": 5}}, "structure": {"cell": {"a": 5.598, "b": 15.18, "c": 8.051, "beta": 94.59}, "sites": [["C", "4a", 0, 0.0318, 0], ["C", "4a", 0.0318, 0.0589, 0.4786], ["C", "4a", 0.1617, 0.091, 0.9413], ["C", "4a", 0.2258, 0.0888, 0.3944], ["C", "4a", 0.3566, 0.0604, 0.8613], ["C", "4a", 0.3691, 0.3825, 0.0482], ["C", "4a", 0.3878, 0.0295, 0.337], ["H", "4a", 0.1004, 0.2045, 0.2883], ["H", "4a", 0.1364, 0.1611, 0.9579], ["H", "4a", 0.2595, 0.2195, 0.4731], ["H", "4a", 0.4039, 0.1949, 0.3006], ["H", "4a", 0.3501, 0.4443, 0.5644], ["H", "4a", 0.4825, 0.1067, 0.8147], ["H", "4a", 0.5355, 0.0543, 0.2712], ["N", "4a", 0.2352, 0.3374, 0.1101], ["N", "4a", 0.2509, 0.1821, 0.3619], ["Cl", "4a", 0.2372, 0.2913, 0.6816]], "relaxed_in": "r²SCAN+rVV10", "starting_structure": "a measured one from the Crystallography Open Database"}, "ground_state": {"method": "r²SCAN+rVV10", "program": "our DFT code", "energy_above_hull_meV_per_atom": 229, "magnetic_order": "none"}, "run_times": {"this_property": ["Our DFT code, r²SCAN+rVV10 single point with density of states (34 atoms, 75 k-points, 847-point k-mesh for the density of states): 2.0 min on 16 vCPUs (Intel Xeon)."]}}